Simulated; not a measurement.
{"formula": "TiPd8Ge2", "space_group": "C2/m", "property": "Bader charges", "method": {"name": "r²SCAN, with Bader's analysis of the density", "program": "our DFT code", "known_error": "In our tests on over 100 crystals, our DFT code's and VASP's mean charges of an element differed by 0.01 e in the median, and by about 0.3 e at most, in perchlorates, where our DFT code's match a calculation with all the electrons."}, "notes": ["Sites are numbered by element in the order of the structure's list, and are given only where an element's atoms differ by 0.05 e or more.", "A Bader charge is not an oxidation state: in a salt it's usually smaller, and in an alloy it also counts how the atoms share the space.", "Our own script averages the atoms' charges, and gives any maximum of the density on a bond between two like atoms of a non-metal or metalloid to those atoms.", "Electrons between the atoms, as in an electride, count as an atom's unless the density has a maximum there."], "values": {"mean_charges_e": {"Ti": 1.58, "Pd": -0.32, "Ge": 0.49}, "charges_of_unlike_sites_e": {"Pd1": -0.33, "Pd2": -0.31, "Pd3": -0.27, "Pd4": -0.37}, "mean_basin_volumes_Å3": {"Ti": 9.7, "Pd": 16.3, "Ge": 12.7}}, "structure": {"cell": {"a": 14.081, "b": 4.057, "c": 6.397, "beta": 115.03}, "sites": [["Ti", "2a", 0, 0, 0], ["Pd", "4i", 0.1028, 0, 0.4593], ["Pd", "4i", 0.1738, 0, 0.9376], ["Pd", "4i", 0.3349, 0, 0.7563], ["Pd", "4i", 0.4677, 0, 0.2462], ["Ge", "4i", 0.3094, 0, 0.33]], "relaxed_in": "r²SCAN", "starting_structure": "a calculated one from the Alexandria database"}, "ground_state": {"method": "r²SCAN", "program": "our DFT code", "energy_above_hull_meV_per_atom": 52, "magnetic_order": "none"}, "run_times": {"this_property": ["Our DFT code, r²SCAN single point with Bader charges (11 atoms, 512 k-points): 15 s on 16 vCPUs (AMD EPYC)."]}}